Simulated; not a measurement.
{"formula": "MgInGa4", "space_group": "Immm", "property": "orbital make-up of the electronic states", "method": {"name": "r²SCAN, with Löwdin's projections of the states", "program": "our DFT code", "known_error": "In our tests on 61 crystals, our DFT code and VASP agreed within 0.05 eV on a centre and 1 point on a share nine times in ten, but another choice of orbitals often changes a share by 10 to 60% of itself, and typically moves a centre by 0.1 eV, or by 0.3 for an early metal's d and 0.7 for a metal's p."}, "notes": ["Our DFT code projects the states on free atoms' orbitals, made orthogonal by Löwdin's method, and our own script averages over energy, so counts and shares are approximate.", "A shell's centre is the mean energy of the middle 80% of its filled states, over all its element's atoms, and its marks are the means around their 10% and 90% points. Its count includes its share of the bonds, so a formally empty shell has one too.", "Energies are from the Fermi level, and states are counted down to −17 eV. A shell may have gaps between its marks, so its centre is a mean and needn't be a level. Weight in a distant band can pull a mark far out, and the centre too.", "Densities of states are of both spins, and are converged to about 5%, except beside narrow peaks and in dips. Those at the Fermi level are averaged over about 0.1 eV, so beside a steep edge they take in its tail.", "The rest of the states lies in shells that aren't named, such as most elements' outer s, or in no orbital, as between the atoms. Most metals' empty p shells aren't projected on, so their neighbours' counts and shares take in part of that weight.", "These states are calculated without spin–orbit coupling, which would split In 5p."], "structure": {"cell": {"a": 4.245, "b": 7.243, "c": 7.912}, "sites": [["Mg", "2a", 0, 0, 0], ["In", "2d", 0.5, 0, 0.5], ["Ga", "8l", 0, 0.3056, 0.3268]], "relaxed_in": "r²SCAN", "starting_structure": "a calculated one from the Alexandria database"}, "values": {"filled_shells": {"In 5s": {"electrons_per_atom": 1.3, "centre_eV": -4.23, "lower_mark_eV": -8.8, "upper_mark_eV": -0.9}, "In 5p": {"electrons_per_atom": 1.4, "centre_eV": -4.44, "lower_mark_eV": -9.3, "upper_mark_eV": -0.8}, "Ga 4s": {"electrons_per_atom": 1.2, "centre_eV": -6.24, "lower_mark_eV": -9.8, "upper_mark_eV": -1.8}, "Ga 4p": {"electrons_per_atom": 2.3, "centre_eV": -3.62, "lower_mark_eV": -8.2, "upper_mark_eV": -0.7}}, "states_at_the_fermi_level_per_eV_per_atom": 0.34, "mean_states_per_eV_per_atom_in_ranges_from_the_fermi_level": {"−1.5 to 0 eV": 0.35, "−0.3 to 0 eV": 0.33, "0 to 0.3 eV": 0.34, "0 to 1.5 eV": 0.36}, "shares_at_the_fermi_level_percent": {"Ga 4p": 57, "Ga 4s": 16, "In 5p": 11, "In 5s": 8, "the rest": 9}, "states_at_the_fermi_level_per_eV_per_atom_of_its_element": {"In 5s": 0.15, "In 5p": 0.22, "Ga 4s": 0.08, "Ga 4p": 0.29}}, "ground_state": {"method": "r²SCAN", "program": "our DFT code", "energy_above_hull_meV_per_atom": 83, "magnetic_order": "none"}, "notes_on_the_results": {"notes": ["Within 1.5 eV of the Fermi level the density of states, per eV and atom and averaged over about 0.1 eV, is highest (0.40) at +1.45 eV. Within 1.5 eV of the Fermi level it is lowest (0.33) at −0.50 eV."]}, "run_times": {"this_property": ["Our DFT code, r²SCAN single point with density of states (6 atoms, 10×10×10 k-mesh, 18×18×18 k-mesh for the density of states): 26 s on 16 vCPUs (AMD EPYC)."]}}